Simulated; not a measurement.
{"material": "amorphous Ho₀.₉Zr₀.₁O₁.₁₃N₀.₂₈ on GaN", "family": "amorphous insulators on GaN and silicon carbide", "design": {"channel": "GaN", "host": "Ho", "guest": "Zr", "share": 0.1, "nitrogen": 0.2}, "what": "one periodic stack of amorphous Ho₀.₉Zr₀.₁O₁.₁₃N₀.₂₈ and GaN(0001), with two interfaces", "formula": "Ga120Ho40Zr4H18N134O56", "method": "Quenched from the melt with the learned potential PET-MAD, and partly relaxed in r²SCAN (our DFT code) with the channel's inner planes held. The barriers use this stack's line-up, HSE06 edges for the channel, and dielectric-dependent PBE0 edges for the vibrating glass. The channel is two mirrored halves, whose backs are capped with hydrogen and face each other across a gap.", "check_against_measurements": {"summary": "Barriers for holes were compared with 18 photoemission values from three groups, mostly of simple oxides on GaN. A change of insulator within one group's values was 0.63 eV off, against 1.03 eV for predicting no change, but among the metal oxides alone it was hardly better than predicting no change. Barriers for electrons failed the same check (1.6 eV off, no better than no change), and oxynitrides, the interface's own dipole and the other properties are unchecked.", "properties": {"barrier for holes": {"bar": "missed, with an error in a change of 0.63 eV, where 0.5 was allowed and predicting no change gives 1.03", "least_change_taken_as_resolved": "0.65 eV"}}, "failed": {"barrier for electrons": "an error in a change of 1.63 eV, against a bar of 0.50 and 1.60 for predicting no change"}}, "known_limit": "Against 12 measured cases on GaN and SiC, ten of this method's conduction edges were within about 0.8 eV, as often high as low. MgO's was about 3 eV too low, and that of an oxide of Al and Ti 1.5 eV too high. So a change in the barrier for electrons between insulators was no better than predicting none. Where our DFT code holds a lanthanide's 4f shell in the core, it uses pslibrary's PAW files with an added f projector. That projector was set by agreement with VASP, so a repeat in VASP isn't wholly independent.", "caveats": ["The learned potential treated Ho as Y. DFT has Ho with its 4f shell in the core, so the edges leave out any 4f levels.", "By our own rule, a cell is partly crystallised if its cations' strongest Bragg peak is over half a perfect crystal's. Glassy ones have 0.15 to 0.4 of it, and some lie between.", "The hybrid's gaps of these glasses can miss those of real films by about 2 eV either way. Silica's is 9.9 eV against a measured 8.9 (Afanas'ev and Stesmans, 2000), and MgO's barriers on GaN are 2.3 eV for holes and 0.1 for electrons, against a measured 1.2 and 2.8 (Supardan and colleagues, 2019)."], "quench_ps": 13.8, "partly_crystallised": false, "strongest_bragg_peak_of_the_cations": 0.29, "barriers_ev": {"electrons": 0.916, "holes": -0.038}, "r2scan_gap_at_one_k_point_ev": 1.201, "largest_force_left_ev_angstrom": 0.181, "structure_from_learned_potential": {"lattice_angstrom": [[9.567, 5.524, 0.0], [-9.567, 5.524, 0.0], [0.0, 0.0, 48.243]], "sites_fractional": [["Ga", 0.0032, 0.5127, 0.5832], ["Ga", 0.1699, 0.8522, 0.5797], ["Ga", 0.0174, 0.994, 0.5829], ["Ga", 0.1658, 0.3292, 0.5824], ["Ga", 0.3312, 0.6665, 0.5812], ["Ga", 0.3249, 0.1543, 0.5783], ["Ga", 0.4956, 0.4969, 0.5826], ["Ga", 0.6674, 0.8332, 0.5855], ["Ga", 0.5022, 0.0016, 0.5814], ["Ga", 0.6639, 0.3313, 0.5804], ["Ga", 0.8359, 0.67, 0.5812], ["Ga", 0.8351, 0.1693, 0.584], ["N", 0.1688, 0.6778, 0.569], ["N", 0.3415, 0.002, 0.5655], ["N", 0.1658, 0.1666, 0.567], ["N", 0.3304, 0.4979, 0.5686], ["N", 0.5031, 0.8337, 0.5692], ["N", 0.4929, 0.3285, 0.5685], ["N", 0.6642, 0.666, 0.5699], ["N", 0.8426, 0.0008, 0.5724], ["N", 0.6703, 0.1665, 0.5684], ["N", 0.832, 0.5003, 0.5684], ["N", 0.9957, 0.8286, 0.5654], ["N", 0.0019, 0.3396, 0.5707], ["Ga", 0.1667, 0.668, 0.5281], ["Ga", 0.3347, 0.9999, 0.526], ["Ga", 0.1658, 0.1667, 0.527], ["Ga", 0.333, 0.4994, 0.5281], ["Ga", 0.5009, 0.8333, 0.5284], ["Ga", 0.4993, 0.3333, 0.5276], ["Ga", 0.6664, 0.6672, 0.5287], ["Ga", 0.8347, 0.9997, 0.5295], ["Ga", 0.6673, 0.1663, 0.5279], ["Ga", 0.8339, 0.5006, 0.528], ["Ga", 0.999, 0.8327, 0.5263], ["Ga", 0.0001, 0.3343, 0.5289], ["N", 0.0, 0.5, 0.5145], ["N", 0.1667, 0.8333, 0.5145], ["N", 0.0, 0.0, 0.5145], ["N", 0.1667, 0.3333, 0.5145], ["N", 0.3333, 0.6667, 0.5145], ["N", 0.3333, 0.1667, 0.5145], ["N", 0.5, 0.5, 0.5145], ["N", 0.6667, 0.8333, 0.5145], ["N", 0.5, 0.0, 0.5145], ["N", 0.6667, 0.3333, 0.5145], ["N", 0.8333, 0.6667, 0.5145], ["N", 0.8333, 0.1667, 0.5145], ["Ga", 0.0, 0.5, 0.4739], ["Ga", 0.1667, 0.8333, 0.4739], ["Ga", 0.0, 0.0, 0.4739], ["Ga", 0.1667, 0.3333, 0.4739], ["Ga", 0.3333, 0.6667, 0.4739], ["Ga", 0.3333, 0.1667, 0.4739], ["Ga", 0.5, 0.5, 0.4739], ["Ga", 0.6667, 0.8333, 0.4739], ["Ga", 0.5, 0.0, 0.4739], ["Ga", 0.6667, 0.3333, 0.4739], ["Ga", 0.8333, 0.6667, 0.4739], ["Ga", 0.8333, 0.1667, 0.4739], ["N", 0.1667, 0.6667, 0.4606], ["N", 0.3333, 1.0, 0.4606], ["N", 0.1667, 0.1667, 0.4606], ["N", 0.3333, 0.5, 0.4606], ["N", 0.5, 0.8333, 0.4606], ["N", 0.5, 0.3333, 0.4606], ["N", 0.6667, 0.6667, 0.4606], ["N", 0.8333, 1.0, 0.4606], ["N", 0.6667, 0.1667, 0.4606], ["N", 0.8333, 0.5, 0.4606], ["N", 0.0, 0.8333, 0.4606], ["N", 1.0, 0.3333, 0.4606], ["Ga", 0.1667, 0.6667, 0.4201], ["Ga", 0.3333, 1.0, 0.4201], ["Ga", 0.1667, 0.1667, 0.4201], ["Ga", 0.3333, 0.5, 0.4201], ["Ga", 0.5, 0.8333, 0.4201], ["Ga", 0.5, 0.3333, 0.4201], ["Ga", 0.6667, 0.6667, 0.4201], ["Ga", 0.8333, 1.0, 0.4201], ["Ga", 0.6667, 0.1667, 0.4201], ["Ga", 0.8333, 0.5, 0.4201], ["Ga", 0.0, 0.8333, 0.4201], ["Ga", 1.0, 0.3333, 0.4201], ["N", 0.0, 0.5, 0.4068], ["N", 0.1667, 0.8333, 0.4068], ["N", 0.0, 0.0, 0.4068], ["N", 0.1667, 0.3333, 0.4068], ["N", 0.3333, 0.6667, 0.4068], ["N", 0.3333, 0.1667, 0.4068], ["N", 0.5, 0.5, 0.4068], ["N", 0.6667, 0.8333, 0.4068], ["N", 0.5, 0.0, 0.4068], ["N", 0.6667, 0.3333, 0.4068], ["N", 0.8333, 0.6667, 0.4068], ["N", 0.8333, 0.1667, 0.4068], ["Ga", 0.0, 0.5, 0.3662], ["Ga", 0.1667, 0.8333, 0.3662], ["Ga", 0.0, 0.0, 0.3662], ["Ga", 0.1667, 0.3333, 0.3662], ["Ga", 0.3333, 0.6667, 0.3662], ["Ga", 0.3333, 0.1667, 0.3662], ["Ga", 0.5, 0.5, 0.3662], ["Ga", 0.6667, 0.8333, 0.3662], ["Ga", 0.5, 0.0, 0.3662], ["Ga", 0.6667, 0.3333, 0.3662], ["Ga", 0.8333, 0.6667, 0.3662], ["Ga", 0.8333, 0.1667, 0.3662], ["N", 0.1667, 0.6667, 0.353], ["N", 0.3333, 1.0, 0.353], ["N", 0.1667, 0.1667, 0.353], ["N", 0.3333, 0.5, 0.353], ["N", 0.5, 0.8333, 0.353], ["N", 0.5, 0.3333, 0.353], ["N", 0.6667, 0.6667, 0.353], ["N", 0.8333, 1.0, 0.353], ["N", 0.6667, 0.1667, 0.353], ["N", 0.8333, 0.5, 0.353], ["N", 0.0, 0.8333, 0.353], ["N", 1.0, 0.3333, 0.353], ["H", 0.3333, 1.0, 0.3318], ["H", 0.1667, 0.1667, 0.3318], ["H", 0.3333, 0.5, 0.3318], ["H", 0.5, 0.8333, 0.3318], ["H", 0.6667, 0.6667, 0.3318], ["H", 0.6667, 0.1667, 0.3318], ["H", 0.8333, 0.5, 0.3318], ["H", 0.0, 0.8333, 0.3318], ["H", 1.0, 0.3333, 0.3318], ["Ga", 0.0296, 0.5071, 0.9981], ["Ga", 0.1692, 0.8441, 0.001], ["Ga", 0.0003, 0.0031, 0.0014], ["Ga", 0.1675, 0.336, 0.009], ["Ga", 0.3225, 0.6629, 0.9965], ["Ga", 0.3388, 0.1719, 0.9988], ["Ga", 0.4967, 0.5014, 0.9953], ["Ga", 0.6751, 0.8391, 0.0023], ["Ga", 0.4891, 0.977, 0.9948], ["Ga", 0.6728, 0.3361, 0.9993], ["Ga", 0.8362, 0.6648, 0.0071], ["Ga", 0.8375, 0.1742, 0.997], ["N", 0.1721, 0.6806, 0.0146], ["N", 0.34, 0.0057, 0.0125], ["N", 0.1701, 0.168, 0.0145], ["N", 0.3371, 0.5038, 0.0136], ["N", 0.4993, 0.823, 0.0133], ["N", 0.5068, 0.3413, 0.012], ["N", 0.6667, 0.6631, 0.0128], ["N", 0.8381, 0.01, 0.0142], ["N", 0.6617, 0.1601, 0.01], ["N", 0.8479, 0.501, 0.0118], ["N", 0.999, 0.8361, 0.0145], ["N", 0.9993, 0.3347, 0.0151], ["Ga", 0.168, 0.6684, 0.054], ["Ga", 0.3359, 0.0012, 0.053], ["Ga", 0.1678, 0.1653, 0.0549], ["Ga", 0.3371, 0.504, 0.0542], ["Ga", 0.4986, 0.8324, 0.0532], ["Ga", 0.5008, 0.3349, 0.0527], ["Ga", 0.6642, 0.6655, 0.0541], ["Ga", 0.8341, 0.0023, 0.054], ["Ga", 0.6647, 0.1638, 0.0518], ["Ga", 0.8354, 0.4979, 0.0538], ["Ga", 0.0017, 0.8348, 0.0551], ["Ga", 0.9972, 0.3329, 0.055], ["N", 0.0, 0.5, 0.0671], ["N", 0.1667, 0.8333, 0.0671], ["N", 0.0, 0.0, 0.0671], ["N", 0.1667, 0.3333, 0.0671], ["N", 0.3333, 0.6667, 0.0671], ["N", 0.3333, 0.1667, 0.0671], ["N", 0.5, 0.5, 0.0671], ["N", 0.6667, 0.8333, 0.0671], ["N", 0.5, 0.0, 0.0671], ["N", 0.6667, 0.3333, 0.0671], ["N", 0.8333, 0.6667, 0.0671], ["N", 0.8333, 0.1667, 0.0671], ["Ga", 0.0, 0.5, 0.1077], ["Ga", 0.1667, 0.8333, 0.1077], ["Ga", 0.0, 0.0, 0.1077], ["Ga", 0.1667, 0.3333, 0.1077], ["Ga", 0.3333, 0.6667, 0.1077], ["Ga", 0.3333, 0.1667, 0.1077], ["Ga", 0.5, 0.5, 0.1077], ["Ga", 0.6667, 0.8333, 0.1077], ["Ga", 0.5, 0.0, 0.1077], ["Ga", 0.6667, 0.3333, 0.1077], ["Ga", 0.8333, 0.6667, 0.1077], ["Ga", 0.8333, 0.1667, 0.1077], ["N", 0.1667, 0.6667, 0.1209], ["N", 0.3333, 1.0, 0.1209], ["N", 0.1667, 0.1667, 0.1209], ["N", 0.3333, 0.5, 0.1209], ["N", 0.5, 0.8333, 0.1209], ["N", 0.5, 0.3333, 0.1209], ["N", 0.6667, 0.6667, 0.1209], ["N", 0.8333, 1.0, 0.1209], ["N", 0.6667, 0.1667, 0.1209], ["N", 0.8333, 0.5, 0.1209], ["N", 0.0, 0.8333, 0.1209], ["N", 1.0, 0.3333, 0.1209], ["Ga", 0.1667, 0.6667, 0.1615], ["Ga", 0.3333, 1.0, 0.1615], ["Ga", 0.1667, 0.1667, 0.1615], ["Ga", 0.3333, 0.5, 0.1615], ["Ga", 0.5, 0.8333, 0.1615], ["Ga", 0.5, 0.3333, 0.1615], ["Ga", 0.6667, 0.6667, 0.1615], ["Ga", 0.8333, 1.0, 0.1615], ["Ga", 0.6667, 0.1667, 0.1615], ["Ga", 0.8333, 0.5, 0.1615], ["Ga", 0.0, 0.8333, 0.1615], ["Ga", 1.0, 0.3333, 0.1615], ["N", 0.0, 0.5, 0.1748], ["N", 0.1667, 0.8333, 0.1748], ["N", 0.0, 0.0, 0.1748], ["N", 0.1667, 0.3333, 0.1748], ["N", 0.3333, 0.6667, 0.1748], ["N", 0.3333, 0.1667, 0.1748], ["N", 0.5, 0.5, 0.1748], ["N", 0.6667, 0.8333, 0.1748], ["N", 0.5, 0.0, 0.1748], ["N", 0.6667, 0.3333, 0.1748], ["N", 0.8333, 0.6667, 0.1748], ["N", 0.8333, 0.1667, 0.1748], ["Ga", 0.0, 0.5, 0.2153], ["Ga", 0.1667, 0.8333, 0.2153], ["Ga", 0.0, 0.0, 0.2153], ["Ga", 0.1667, 0.3333, 0.2153], ["Ga", 0.3333, 0.6667, 0.2153], ["Ga", 0.3333, 0.1667, 0.2153], ["Ga", 0.5, 0.5, 0.2153], ["Ga", 0.6667, 0.8333, 0.2153], ["Ga", 0.5, 0.0, 0.2153], ["Ga", 0.6667, 0.3333, 0.2153], ["Ga", 0.8333, 0.6667, 0.2153], ["Ga", 0.8333, 0.1667, 0.2153], ["N", 0.1667, 0.6667, 0.2286], ["N", 0.3333, 1.0, 0.2286], ["N", 0.1667, 0.1667, 0.2286], ["N", 0.3333, 0.5, 0.2286], ["N", 0.5, 0.8333, 0.2286], ["N", 0.5, 0.3333, 0.2286], ["N", 0.6667, 0.6667, 0.2286], ["N", 0.8333, 1.0, 0.2286], ["N", 0.6667, 0.1667, 0.2286], ["N", 0.8333, 0.5, 0.2286], ["N", 0.0, 0.8333, 0.2286], ["N", 1.0, 0.3333, 0.2286], ["H", 0.3333, 1.0, 0.2498], ["H", 0.1667, 0.1667, 0.2498], ["H", 0.3333, 0.5, 0.2498], ["H", 0.5, 0.8333, 0.2498], ["H", 0.6667, 0.6667, 0.2498], ["H", 0.6667, 0.1667, 0.2498], ["H", 0.8333, 0.5, 0.2498], ["H", 0.0, 0.8333, 0.2498], ["H", 1.0, 0.3333, 0.2498], ["O", 0.3188, 0.6484, 0.6191], ["O", 0.5159, 0.6955, 0.8535], ["O", 0.8242, 0.1787, 0.6228], ["N", 0.3616, 0.6624, 0.7944], ["O", 0.3184, 0.8026, 0.9027], ["Ho", 0.4594, 0.8294, 0.6441], ["O", 0.5696, 0.5564, 0.7915], ["Ho", 0.9364, 0.3707, 0.6487], ["O", 0.6834, 0.0078, 0.8443], ["O", 0.6307, 0.219, 0.911], ["O", 0.4112, 0.1486, 0.6753], ["O", 0.859, 0.6962, 0.7395], ["O", 0.9683, 0.7336, 0.6799], ["Ho", 0.158, 0.5527, 0.8789], ["O", 0.13, 0.4491, 0.671], ["O", 0.0681, 0.424, 0.8422], ["Ho", 0.3871, 0.9643, 0.6997], ["Ho", 0.8158, 0.0125, 0.6508], ["Ho", 0.1821, 0.208, 0.877], ["O", 0.8608, 0.6962, 0.6195], ["O", 0.5484, 0.0326, 0.7392], ["O", 0.4914, 0.7318, 0.7373], ["N", 0.877, 0.2182, 0.9587], ["Ho", 0.3743, 0.5202, 0.7586], ["O", 0.6322, 0.4537, 0.8957], ["Ho", 0.2127, 0.1441, 0.6448], ["O", 0.1872, 0.0449, 0.8444], ["Ho", 0.185, 0.718, 0.9392], ["Ho", 0.7351, 0.8883, 0.8719], ["O", 0.405, 0.3592, 0.8556], ["Ho", 0.8837, 0.1971, 0.829], ["O", 0.2239, 0.7308, 0.8494], ["O", 0.6485, 0.335, 0.6178], ["N", 0.5768, 0.9966, 0.6769], ["O", 0.9584, 0.0851, 0.8617], ["N", 0.4638, 0.5084, 0.9559], ["Ho", 0.0812, 0.7833, 0.76], ["Ho", 0.0909, 0.1553, 0.7658], ["O", 0.8113, 0.2693, 0.7925], ["O", 0.2501, 0.8362, 0.793], ["O", 0.5031, 0.2385, 0.7862], ["Ho", 0.3162, 0.4839, 0.6446], ["N", 0.2708, 0.4517, 0.8997], ["Ho", 0.956, 0.3896, 0.7515], ["Ho", 0.4934, 0.5406, 0.8846], ["N", 0.9304, 0.1803, 0.7387], ["O", 0.0137, 0.0058, 0.9639], ["O", 0.9934, 0.543, 0.909], ["O", 0.293, 0.3247, 0.6765], ["Ho", 0.9801, 0.9127, 0.7024], ["O", 0.1057, 0.9705, 0.7868], ["O", 0.4934, 0.49, 0.6212], ["Ho", 0.6878, 0.5245, 0.6398], ["Ho", 0.8521, 0.6711, 0.8949], ["Ho", 0.4086, 0.4986, 0.8191], ["O", 0.0653, 0.8413, 0.9085], ["O", 0.9498, 0.0937, 0.8029], ["Ho", 0.4696, 0.8629, 0.8314], ["Zr", 0.6321, 0.1813, 0.7718], ["O", 0.8606, 0.7815, 0.8581], ["O", 0.4291, 0.037, 0.8481], ["Ho", 0.553, 0.7391, 0.9404], ["N", 0.168, 0.5381, 0.9674], ["N", 0.0205, 0.0463, 0.667], ["N", 0.1783, 0.113, 0.7248], ["O", 0.7211, 0.8569, 0.9653], ["O", 0.2585, 0.3444, 0.7886], ["O", 0.4318, 0.6555, 0.6785], ["O", 0.6869, 0.7199, 0.9064], ["O", 0.0122, 0.5515, 0.6212], ["Ho", 0.5943, 0.174, 0.6495], ["O", 0.2612, 0.7963, 0.6695], ["Ho", 0.871, 0.041, 0.9387], ["Zr", 0.4089, 0.8321, 0.7632], ["O", 0.526, 0.4909, 0.7321], ["Ho", 0.1498, 0.611, 0.8105], ["Ho", 0.985, 0.9513, 0.8261], ["O", 0.5196, 0.9931, 0.7933], ["Ho", 0.3858, 0.2732, 0.7082], ["N", 0.3303, 0.1225, 0.9012], ["Ho", 0.7309, 0.0541, 0.7134], ["Ho", 0.2289, 0.9109, 0.8742], ["Ho", 0.0786, 0.2562, 0.6988], ["Ho", 0.3245, 0.0529, 0.8067], ["O", 0.194, 0.4465, 0.732], ["O", 0.4801, 0.0057, 0.6192], ["N", 0.4358, 0.873, 0.9593], ["Ho", 0.5149, 0.3361, 0.9374], ["O", 0.994, 0.5785, 0.7797], ["Zr", 0.5826, 0.6777, 0.7037], ["N", 0.1585, 0.9723, 0.611], ["O", 0.1728, 0.2951, 0.6203], ["O", 0.7664, 0.395, 0.6674], ["Ho", 0.8282, 0.3496, 0.9322], ["Ho", 0.2249, 0.3806, 0.9427], ["Ho", 0.0699, 0.7578, 0.6407], ["O", 0.6723, 0.952, 0.9119], ["O", 0.6985, 0.382, 0.9615], ["Ho", 0.5101, 0.2387, 0.8728], ["O", 0.6507, 0.5685, 0.6826], ["N", 0.3264, 0.1835, 0.9604], ["Ho", 0.2131, 0.6196, 0.7025], ["N", 0.2611, 0.8026, 0.7347], ["O", 0.0941, 0.1571, 0.9196], ["O", 0.7543, 0.8705, 0.6994], ["O", 0.0003, 0.5242, 0.7163], ["O", 0.8715, 0.1914, 0.6797], ["Ho", 0.5033, 0.9941, 0.9198], ["Zr", 0.1741, 0.0317, 0.9371], ["Ho", 0.6909, 0.5192, 0.7636], ["O", 0.656, 0.8459, 0.6239], ["O", 0.1517, 0.8586, 0.9631], ["O", 0.7299, 0.3571, 0.7433], ["Ho", 0.828, 0.5411, 0.7027]]}, "structure_after_r2scan": {"lattice_angstrom": [[9.567, 5.524, 0.0], [-9.567, 5.524, 0.0], [0.0, 0.0, 48.243]], "sites_fractional": [["Ga", 0.0004, 0.5107, 0.584], ["Ga", 0.1671, 0.8506, 0.5803], ["Ga", 0.0149, 0.9921, 0.5831], ["Ga", 0.1645, 0.327, 0.5823], ["Ga", 0.3288, 0.6643, 0.5814], ["Ga", 0.3239, 0.1552, 0.5784], ["Ga", 0.493, 0.4961, 0.5828], ["Ga", 0.6638, 0.8324, 0.5855], ["Ga", 0.4996, 0.0003, 0.5817], ["Ga", 0.6617, 0.3295, 0.5809], ["Ga", 0.8323, 0.6675, 0.5813], ["Ga", 0.8342, 0.169, 0.5843], ["N", 0.166, 0.676, 0.5694], ["N", 0.3387, 0.001, 0.5659], ["N", 0.1634, 0.164, 0.5669], ["N", 0.3284, 0.4963, 0.5685], ["N", 0.4998, 0.8324, 0.5692], ["N", 0.4921, 0.3286, 0.5686], ["N", 0.6618, 0.6654, 0.5699], ["N", 0.8404, 0.9999, 0.5725], ["N", 0.6684, 0.1649, 0.5686], ["N", 0.8299, 0.4984, 0.5686], ["N", 0.993, 0.8262, 0.5656], ["N", 0.0009, 0.3389, 0.5708], ["Ga", 0.1663, 0.668, 0.5285], ["Ga", 0.3345, 0.9998, 0.5264], ["Ga", 0.1656, 0.1664, 0.527], ["Ga", 0.3329, 0.4993, 0.5281], ["Ga", 0.5005, 0.8333, 0.5286], ["Ga", 0.4991, 0.3333, 0.5279], ["Ga", 0.666, 0.6672, 0.5289], ["Ga", 0.8345, 0.9996, 0.5298], ["Ga", 0.6671, 0.1662, 0.5282], ["Ga", 0.8336, 0.5004, 0.5283], ["Ga", 0.9987, 0.8325, 0.5266], ["Ga", 0.9999, 0.3344, 0.5292], ["N", 0.0, 0.5, 0.5145], ["N", 0.1667, 0.8333, 0.5145], ["N", 0.0, 0.0, 0.5145], ["N", 0.1667, 0.3333, 0.5145], ["N", 0.3333, 0.6667, 0.5145], ["N", 0.3333, 0.1667, 0.5145], ["N", 0.5, 0.5, 0.5145], ["N", 0.6667, 0.8333, 0.5145], ["N", 0.5, 0.0, 0.5145], ["N", 0.6667, 0.3333, 0.5145], ["N", 0.8333, 0.6667, 0.5145], ["N", 0.8333, 0.1667, 0.5145], ["Ga", 0.0, 0.5, 0.4739], ["Ga", 0.1667, 0.8333, 0.4739], ["Ga", 0.0, 0.0, 0.4739], ["Ga", 0.1667, 0.3333, 0.4739], ["Ga", 0.3333, 0.6667, 0.4739], ["Ga", 0.3333, 0.1667, 0.4739], ["Ga", 0.5, 0.5, 0.4739], ["Ga", 0.6667, 0.8333, 0.4739], ["Ga", 0.5, 0.0, 0.4739], ["Ga", 0.6667, 0.3333, 0.4739], ["Ga", 0.8333, 0.6667, 0.4739], ["Ga", 0.8333, 0.1667, 0.4739], ["N", 0.1667, 0.6667, 0.4606], ["N", 0.3333, 1.0, 0.4606], ["N", 0.1667, 0.1667, 0.4606], ["N", 0.3333, 0.5, 0.4606], ["N", 0.5, 0.8333, 0.4606], ["N", 0.5, 0.3333, 0.4606], ["N", 0.6667, 0.6667, 0.4606], ["N", 0.8333, 1.0, 0.4606], ["N", 0.6667, 0.1667, 0.4606], ["N", 0.8333, 0.5, 0.4606], ["N", 0.0, 0.8333, 0.4606], ["N", 1.0, 0.3333, 0.4606], ["Ga", 0.1667, 0.6667, 0.4201], ["Ga", 0.3333, 1.0, 0.4201], ["Ga", 0.1667, 0.1667, 0.4201], ["Ga", 0.3333, 0.5, 0.4201], ["Ga", 0.5, 0.8333, 0.4201], ["Ga", 0.5, 0.3333, 0.4201], ["Ga", 0.6667, 0.6667, 0.4201], ["Ga", 0.8333, 1.0, 0.4201], ["Ga", 0.6667, 0.1667, 0.4201], ["Ga", 0.8333, 0.5, 0.4201], ["Ga", 0.0, 0.8333, 0.4201], ["Ga", 1.0, 0.3333, 0.4201], ["N", 0.0, 0.5, 0.4068], ["N", 0.1667, 0.8333, 0.4068], ["N", 0.0, 0.0, 0.4068], ["N", 0.1667, 0.3333, 0.4068], ["N", 0.3333, 0.6667, 0.4068], ["N", 0.3333, 0.1667, 0.4068], ["N", 0.5, 0.5, 0.4068], ["N", 0.6667, 0.8333, 0.4068], ["N", 0.5, 0.0, 0.4068], ["N", 0.6667, 0.3333, 0.4068], ["N", 0.8333, 0.6667, 0.4068], ["N", 0.8333, 0.1667, 0.4068], ["Ga", 0.0, 0.5, 0.3662], ["Ga", 0.1667, 0.8333, 0.3662], ["Ga", 0.0, 0.0, 0.3662], ["Ga", 0.1667, 0.3333, 0.3662], ["Ga", 0.3333, 0.6667, 0.3662], ["Ga", 0.3333, 0.1667, 0.3662], ["Ga", 0.5, 0.5, 0.3662], ["Ga", 0.6667, 0.8333, 0.3662], ["Ga", 0.5, 0.0, 0.3662], ["Ga", 0.6667, 0.3333, 0.3662], ["Ga", 0.8333, 0.6667, 0.3662], ["Ga", 0.8333, 0.1667, 0.3662], ["N", 0.1667, 0.6667, 0.353], ["N", 0.3333, 1.0, 0.353], ["N", 0.1667, 0.1667, 0.353], ["N", 0.3333, 0.5, 0.353], ["N", 0.5, 0.8333, 0.353], ["N", 0.5, 0.3333, 0.353], ["N", 0.6667, 0.6667, 0.353], ["N", 0.8333, 1.0, 0.353], ["N", 0.6667, 0.1667, 0.353], ["N", 0.8333, 0.5, 0.353], ["N", 0.0, 0.8333, 0.353], ["N", 1.0, 0.3333, 0.353], ["H", 0.3333, 1.0, 0.3318], ["H", 0.1667, 0.1667, 0.3318], ["H", 0.3333, 0.5, 0.3318], ["H", 0.5, 0.8333, 0.3318], ["H", 0.6667, 0.6667, 0.3318], ["H", 0.6667, 0.1667, 0.3318], ["H", 0.8333, 0.5, 0.3318], ["H", 0.0, 0.8333, 0.3318], ["H", 1.0, 0.3333, 0.3318], ["Ga", 0.0181, 0.4997, 0.9949], ["Ga", 0.1647, 0.8362, 0.9995], ["Ga", 0.0005, 0.002, 0.0012], ["Ga", 0.1669, 0.3354, 0.0082], ["Ga", 0.3434, 0.69, 0.9967], ["Ga", 0.3377, 0.1623, 0.9975], ["Ga", 0.4867, 0.4955, 0.9943], ["Ga", 0.6762, 0.8363, 0.0017], ["Ga", 0.4906, 0.9781, 0.9974], ["Ga", 0.6689, 0.337, 0.9989], ["Ga", 0.8334, 0.6634, 0.0064], ["Ga", 0.8296, 0.1675, 0.9964], ["N", 0.1702, 0.6713, 0.012], ["N", 0.3342, 0.9962, 0.0129], ["N", 0.1725, 0.1685, 0.0134], ["N", 0.3323, 0.5101, 0.0119], ["N", 0.5111, 0.8329, 0.0156], ["N", 0.5, 0.337, 0.0113], ["N", 0.6621, 0.6584, 0.0122], ["N", 0.8378, 0.007, 0.0138], ["N", 0.6588, 0.1622, 0.0107], ["N", 0.8435, 0.4995, 0.0119], ["N", 0.9981, 0.8341, 0.0143], ["N", 0.9963, 0.3304, 0.0135], ["Ga", 0.1674, 0.667, 0.0526], ["Ga", 0.3345, 0.9997, 0.0531], ["Ga", 0.1681, 0.1654, 0.0543], ["Ga", 0.3365, 0.505, 0.0534], ["Ga", 0.5008, 0.8338, 0.0546], ["Ga", 0.4998, 0.3342, 0.0523], ["Ga", 0.6638, 0.665, 0.0537], ["Ga", 0.8336, 0.0019, 0.0537], ["Ga", 0.6644, 0.1644, 0.0522], ["Ga", 0.8352, 0.4979, 0.0535], ["Ga", 0.0014, 0.8345, 0.0547], ["Ga", 0.9965, 0.3327, 0.054], ["N", 0.0, 0.5, 0.0671], ["N", 0.1667, 0.8333, 0.0671], ["N", 0.0, 0.0, 0.0671], ["N", 0.1667, 0.3333, 0.0671], ["N", 0.3333, 0.6667, 0.0671], ["N", 0.3333, 0.1667, 0.0671], ["N", 0.5, 0.5, 0.0671], ["N", 0.6667, 0.8333, 0.0671], ["N", 0.5, 0.0, 0.0671], ["N", 0.6667, 0.3333, 0.0671], ["N", 0.8333, 0.6667, 0.0671], ["N", 0.8333, 0.1667, 0.0671], ["Ga", 0.0, 0.5, 0.1077], ["Ga", 0.1667, 0.8333, 0.1077], ["Ga", 0.0, 0.0, 0.1077], ["Ga", 0.1667, 0.3333, 0.1077], ["Ga", 0.3333, 0.6667, 0.1077], ["Ga", 0.3333, 0.1667, 0.1077], ["Ga", 0.5, 0.5, 0.1077], ["Ga", 0.6667, 0.8333, 0.1077], ["Ga", 0.5, 0.0, 0.1077], ["Ga", 0.6667, 0.3333, 0.1077], ["Ga", 0.8333, 0.6667, 0.1077], ["Ga", 0.8333, 0.1667, 0.1077], ["N", 0.1667, 0.6667, 0.1209], ["N", 0.3333, 1.0, 0.1209], ["N", 0.1667, 0.1667, 0.1209], ["N", 0.3333, 0.5, 0.1209], ["N", 0.5, 0.8333, 0.1209], ["N", 0.5, 0.3333, 0.1209], ["N", 0.6667, 0.6667, 0.1209], ["N", 0.8333, 1.0, 0.1209], ["N", 0.6667, 0.1667, 0.1209], ["N", 0.8333, 0.5, 0.1209], ["N", 0.0, 0.8333, 0.1209], ["N", 1.0, 0.3333, 0.1209], ["Ga", 0.1667, 0.6667, 0.1615], ["Ga", 0.3333, 1.0, 0.1615], ["Ga", 0.1667, 0.1667, 0.1615], ["Ga", 0.3333, 0.5, 0.1615], ["Ga", 0.5, 0.8333, 0.1615], ["Ga", 0.5, 0.3333, 0.1615], ["Ga", 0.6667, 0.6667, 0.1615], ["Ga", 0.8333, 1.0, 0.1615], ["Ga", 0.6667, 0.1667, 0.1615], ["Ga", 0.8333, 0.5, 0.1615], ["Ga", 0.0, 0.8333, 0.1615], ["Ga", 1.0, 0.3333, 0.1615], ["N", 0.0, 0.5, 0.1748], ["N", 0.1667, 0.8333, 0.1748], ["N", 0.0, 0.0, 0.1748], ["N", 0.1667, 0.3333, 0.1748], ["N", 0.3333, 0.6667, 0.1748], ["N", 0.3333, 0.1667, 0.1748], ["N", 0.5, 0.5, 0.1748], ["N", 0.6667, 0.8333, 0.1748], ["N", 0.5, 0.0, 0.1748], ["N", 0.6667, 0.3333, 0.1748], ["N", 0.8333, 0.6667, 0.1748], ["N", 0.8333, 0.1667, 0.1748], ["Ga", 0.0, 0.5, 0.2153], ["Ga", 0.1667, 0.8333, 0.2153], ["Ga", 0.0, 0.0, 0.2153], ["Ga", 0.1667, 0.3333, 0.2153], ["Ga", 0.3333, 0.6667, 0.2153], ["Ga", 0.3333, 0.1667, 0.2153], ["Ga", 0.5, 0.5, 0.2153], ["Ga", 0.6667, 0.8333, 0.2153], ["Ga", 0.5, 0.0, 0.2153], ["Ga", 0.6667, 0.3333, 0.2153], ["Ga", 0.8333, 0.6667, 0.2153], ["Ga", 0.8333, 0.1667, 0.2153], ["N", 0.1667, 0.6667, 0.2286], ["N", 0.3333, 1.0, 0.2286], ["N", 0.1667, 0.1667, 0.2286], ["N", 0.3333, 0.5, 0.2286], ["N", 0.5, 0.8333, 0.2286], ["N", 0.5, 0.3333, 0.2286], ["N", 0.6667, 0.6667, 0.2286], ["N", 0.8333, 1.0, 0.2286], ["N", 0.6667, 0.1667, 0.2286], ["N", 0.8333, 0.5, 0.2286], ["N", 0.0, 0.8333, 0.2286], ["N", 1.0, 0.3333, 0.2286], ["H", 0.3333, 1.0, 0.2498], ["H", 0.1667, 0.1667, 0.2498], ["H", 0.3333, 0.5, 0.2498], ["H", 0.5, 0.8333, 0.2498], ["H", 0.6667, 0.6667, 0.2498], ["H", 0.6667, 0.1667, 0.2498], ["H", 0.8333, 0.5, 0.2498], ["H", 0.0, 0.8333, 0.2498], ["H", 1.0, 0.3333, 0.2498], ["O", 0.3146, 0.6425, 0.619], ["O", 0.4943, 0.6824, 0.8532], ["O", 0.8272, 0.1815, 0.623], ["N", 0.3405, 0.6506, 0.7944], ["O", 0.3076, 0.8259, 0.9063], ["Ho", 0.448, 0.8243, 0.6444], ["O", 0.5371, 0.5358, 0.7905], ["Ho", 0.9183, 0.3667, 0.6506], ["O", 0.6603, 0.9883, 0.8429], ["O", 0.6066, 0.2071, 0.9123], ["O", 0.3902, 0.1353, 0.6759], ["O", 0.8329, 0.6724, 0.741], ["O", 0.9564, 0.7285, 0.681], ["Ho", 0.1167, 0.5276, 0.8762], ["O", 0.1175, 0.4401, 0.67], ["O", 0.0373, 0.4059, 0.8403], ["Ho", 0.3711, 0.9521, 0.6997], ["Ho", 0.8001, 0.0112, 0.6512], ["Ho", 0.1602, 0.1933, 0.8766], ["O", 0.8507, 0.6879, 0.6197], ["O", 0.5292, 0.0183, 0.7389], ["O", 0.469, 0.72, 0.7374], ["N", 0.8236, 0.1759, 0.9575], ["Ho", 0.3525, 0.5092, 0.7584], ["O", 0.6046, 0.4392, 0.8945], ["Ho", 0.197, 0.1354, 0.6452], ["O", 0.1622, 0.0292, 0.8441], ["Ho", 0.1355, 0.6997, 0.9343], ["Ho", 0.7091, 0.8723, 0.8718], ["O", 0.3793, 0.3457, 0.8552], ["Ho", 0.8553, 0.1783, 0.8285], ["O", 0.2044, 0.7155, 0.8506], ["O", 0.6426, 0.3299, 0.6183], ["N", 0.563, 0.9917, 0.6767], ["O", 0.9322, 0.0667, 0.8622], ["N", 0.4351, 0.4875, 0.955], ["Ho", 0.0582, 0.7698, 0.7607], ["Ho", 0.0678, 0.1434, 0.7661], ["O", 0.7832, 0.2509, 0.7928], ["O", 0.2209, 0.8184, 0.7936], ["O", 0.4727, 0.2209, 0.7844], ["Ho", 0.3059, 0.4771, 0.645], ["N", 0.2425, 0.4462, 0.898], ["Ho", 0.9313, 0.3778, 0.7507], ["Ho", 0.4649, 0.5258, 0.8835], ["N", 0.9126, 0.1714, 0.7387], ["O", 0.0097, 0.011, 0.9637], ["O", 0.9539, 0.534, 0.903], ["O", 0.2766, 0.3141, 0.6764], ["Ho", 0.9638, 0.9106, 0.7019], ["O", 0.0819, 0.9567, 0.7866], ["O", 0.4878, 0.4886, 0.6213], ["Ho", 0.6774, 0.5186, 0.6404], ["Ho", 0.8252, 0.6531, 0.8932], ["Ho", 0.3808, 0.4842, 0.8186], ["O", 0.0433, 0.828, 0.9087], ["O", 0.9278, 0.0799, 0.8031], ["Ho", 0.4452, 0.8484, 0.8316], ["Zr", 0.6064, 0.1659, 0.7715], ["O", 0.8332, 0.7656, 0.8571], ["O", 0.4049, 0.0241, 0.8478], ["Ho", 0.5391, 0.7213, 0.9401], ["N", 0.0685, 0.4897, 0.9569], ["N", 0.0017, 0.0362, 0.6661], ["N", 0.1547, 0.1071, 0.724], ["O", 0.7121, 0.8375, 0.9642], ["O", 0.2302, 0.336, 0.7878], ["O", 0.4177, 0.6492, 0.6782], ["O", 0.6624, 0.7031, 0.9054], ["O", 0.0035, 0.5475, 0.6221], ["Ho", 0.5744, 0.1681, 0.6509], ["O", 0.2485, 0.7889, 0.669], ["Ho", 0.8521, 0.022, 0.9376], ["Zr", 0.3847, 0.8186, 0.763], ["O", 0.5013, 0.4759, 0.7314], ["Ho", 0.13, 0.5997, 0.8099], ["Ho", 0.9616, 0.9378, 0.8263], ["O", 0.4875, 0.9781, 0.7934], ["Ho", 0.3629, 0.2599, 0.7085], ["N", 0.3014, 0.1168, 0.8992], ["Ho", 0.7154, 0.0456, 0.7138], ["Ho", 0.2133, 0.9032, 0.8744], ["Ho", 0.0628, 0.2521, 0.6995], ["Ho", 0.2996, 0.0359, 0.8066], ["O", 0.1789, 0.4402, 0.7304], ["O", 0.4754, 0.0028, 0.6194], ["N", 0.4133, 0.8254, 0.9641], ["Ho", 0.5043, 0.3271, 0.9367], ["O", 0.9816, 0.5634, 0.7782], ["Zr", 0.5652, 0.6703, 0.7041], ["N", 0.1513, 0.9669, 0.6115], ["O", 0.1749, 0.2893, 0.6196], ["O", 0.7447, 0.3881, 0.6682], ["Ho", 0.8245, 0.3474, 0.9345], ["Ho", 0.1907, 0.3767, 0.9398], ["Ho", 0.0563, 0.7536, 0.6416], ["O", 0.6425, 0.9309, 0.9128], ["O", 0.6915, 0.3859, 0.9612], ["Ho", 0.4876, 0.2252, 0.8735], ["O", 0.6407, 0.5698, 0.6824], ["N", 0.3394, 0.1436, 0.9589], ["Ho", 0.1925, 0.6079, 0.7021], ["N", 0.2371, 0.7902, 0.7345], ["O", 0.0818, 0.1577, 0.9203], ["O", 0.7386, 0.8645, 0.7004], ["O", 0.975, 0.4978, 0.713], ["O", 0.8553, 0.1853, 0.6803], ["Ho", 0.4908, 0.9869, 0.9271], ["Zr", 0.163, 0.0227, 0.9364], ["Ho", 0.6573, 0.4963, 0.7627], ["O", 0.646, 0.8471, 0.6236], ["O", 0.1332, 0.8434, 0.9622], ["O", 0.7078, 0.3417, 0.7435], ["Ho", 0.8121, 0.5376, 0.7031]]}, "definitions": "The barrier for holes is the channel's valence edge less the insulator's, and that for electrons is the insulator's conduction edge less the channel's. By our own rule, the glass's valence edge passes over one filled level for every 20 anions, which in oxides usually puts it 0.2 to 0.7 eV under the highest, and with nitrogen can put it further. Its conduction edge passes over up to as many empty levels that are spread over fewer than ten atoms.", "run_times": ["r²SCAN and HSE06 on the channel's crystal in our DFT code (4 atoms): 11 s on 16 vCPUs (Intel Xeon).", "melt, quench and vibrations of the glass with PET-MAD, 6 runs (99 atoms): 1,332 to 1,578 s each on 4 vCPUs (AMD EPYC).", "r²SCAN relaxation of the glass in our DFT code, 6 runs (99 atoms): 191 to 826 s each on 16 vCPUs (Intel Xeon).", "levels of the glass in our DFT code, once with HSE06 and twice with dielectric-dependent PBE0, 6 runs (99 atoms): 366 to 598 s each on 16 vCPUs (Intel Xeon).", "melt and quench of the insulator on the channel with PET-MAD, 10 runs (282 atoms): 505 to 1,393 s each on 16 vCPUs (AMD EPYC, Intel Xeon).", "r²SCAN relaxation of the stack in our DFT code, 10 runs (372 atoms): 559 to 1,793 s each on 16 vCPUs (Intel Xeon)."]}